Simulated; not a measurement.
{"formula": "TiTa2Te4Se2", "space_group": "P3m1", "property": "magnetic ground state among collinear orders", "method": {"name": "r²SCAN+rVV10", "program": "dft", "known_error": "On metals with no moment on V to Ni or in an f shell in our tests, it told rightly whether a magnet has a net moment or is an antiferromagnet in 4 of 7, gave moments to 7 of 18 that have no magnetic order, and made weak magnets' moments several times too large. Its competing phases and elements may have used any of our builds. Put on one zero, their energies agreed within 0.13 meV per atom in nine of ten, but about one magnetic run in fifty ended in another state."}, "notes": ["The moments are spins alone, and a site's is that within a sphere whose radius is about 0.4 of its atom's shortest bond.", "A label such as Ta1 counts that element's sites, in the structure's order.", "The values with spin–orbit coupling rest on a further run, with no atom moved and the spins started along c. All the others leave it out.", "The magnetic orders were compared without spin–orbit coupling, which is strong on Ta, and can change which is lowest.", "r²SCAN+rVV10 can give a metal moments that are too large, or that the real one lacks, and can choose the wrong order."], "caution": "Some of these results are doubtful; see the notes after them.", "structure": {"cell": {"a": 3.621, "c": 21.06}, "sites": [["Ti", "1a", 0, 0, 0], ["Ta", "1a", 0, 0, 0.345], ["Ta", "1b", "1/3", "2/3", 0.683], ["Te", "1a", 0, 0, 0.5954], ["Te", "1a", 0, 0, 0.7703], ["Te", "1b", "1/3", "2/3", 0.2575], ["Te", "1b", "1/3", "2/3", 0.4325], ["Se", "1b", "1/3", "2/3", 0.0741], ["Se", "1b", "1/3", "2/3", 0.9252]], "relaxed_in": "r²SCAN+rVV10", "starting_structure": "a calculated one from the Alexandria database"}, "values": {"magnetic_order": "antiferromagnetic", "kind_of_order_is_decided_in_this_method": false, "net_moment_μB_per_formula_unit": 0.0, "site_moments_μB": {"Ta1": [0.44, -0.44, 0.15, -0.15], "Ta2": [0.43, -0.43, 0.14, -0.14]}, "with_spin_orbit": {"sizes_of_spin_moments_μB": {"Ta": {"from": 0.11, "to": 0.37}}, "net_spin_moment_μB_per_formula_unit": 0.06}, "without_it_on_the_same_k_points": {"sizes_of_spin_moments_μB": {"Ta": {"from": 0.14, "to": 0.44}}, "net_spin_moment_μB_per_formula_unit": 0.0}, "list_of_orders": [{"order": "parallel spins (0.4 μB on Ta)", "energy_meV_per_magnetic_atom": 0}, {"order": "the ground state's order (spins opposed in none of the Ta1–Ta1 pairs at 3.62 Å, all at 6.27 Å, all of the Ta1–Ta2 pairs at 7.42 Å and none at 14.11 Å)", "energy_meV_per_magnetic_atom": 1.5}, {"order": "spins opposed in none of the Ta1–Ta1 pairs at 3.62 Å, none at 6.27 Å, all of the Ta1–Ta2 pairs at 7.42 Å and all at 14.11 Å (0.4 μB on Ta)", "energy_meV_per_magnetic_atom": 2.3}]}, "ground_state": {"method": "r²SCAN+rVV10", "program": "dft", "energy_above_hull_meV_per_atom": 103}, "notes_on_the_results": {"notes": ["By their coarse meshes of k-points, the list's energies can be several meV off.", "The magnetic order is undecided, since the lowest states are too close to rank with confidence. One of them has a net moment of 1.4 μB per formula unit, and the values are for another. Spins are parallel out to 3.62 Å, and opposed in all of the Ta1–Ta1 pairs at 6.27 Å and in all of the Ta2–Ta2 pairs at 6.27 Å. The spins form (011) layers 3.1 Å apart, two up and two down.", "This is the lowest state found from 16 collinear starts. The list's distances and energies, per magnetic atom, are from rougher runs with fewer k-points, on the structure relaxed from parallel spins. With the two compared states relaxed and with the full k-points, this state lies 2.8 meV per magnetic atom below parallel spins. The list leaves out further states, from +2.3 up. The atoms that count as magnetic here are half of the Ta."]}}